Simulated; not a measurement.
{"formula": "SrGeS3", "space_group": "C2/m", "property": "band gap under pressure", "method": {"name": "r²SCAN+rVV10, from cells of slightly less and more volume with the shape and atoms relaxed, at 0 K", "program": "dft", "known_error": "In our tests of r²SCAN on nine mostly stiff crystals without moments, the gap's dE/d ln V was on average 1.0 eV from the measured one and its dE/dP 7 meV per GPa, though a soft crystal's error per GPa can be many times that."}, "notes": ["The remaining notes are on the crystal's structure and ground state.", "The gap in r²SCAN+rVV10 is typically 20 to 30% too narrow, by our tests."], "structure": {"cell": {"a": 11.668, "b": 9.028, "c": 4.565, "beta": 91.8}, "sites": [["Sr", "4i", 0.2101, 0, 0.7528], ["Ge", "4g", 0, 0.3251, 0], ["S", "4i", 0.398, 0, 0.2403], ["S", "8j", 0.1315, 0.2057, 0.2456]], "relaxed_in": "r²SCAN+rVV10", "starting_structure": "a calculated one from the Alexandria database"}, "values": {"gap_slope_with_pressure_meV_per_GPa": -34.8, "gap_slope_with_log_volume_eV": 1.37, "least_direct_gap_slope_with_log_volume_eV": 2.54, "hydrostatic_bulk_modulus_GPa": 39.3}, "ground_state": {"method": "r²SCAN+rVV10", "program": "dft", "energy_above_hull_meV_per_atom": 37, "band_gap_eV": 2.28, "magnetic_order": "none"}, "notes_on_the_results": {"notes": ["With 2% less and more volume (steps of 0.02 in ln V), and the shape and atoms relaxed, the pressure changes by +0.83 and −0.75 GPa, which is a bulk modulus of 39.3 GPa. Each 1% of volume changes a by 0.43%, b by 0.16% and c by 0.42%, and the angles too.", "The r²SCAN+rVV10 gap changes by −27 meV when squeezed and by +27 meV when stretched, so dE/d ln V is 1.37 eV and dE/dP is −34.8 meV per GPa.", "The least direct gap changes by −56 meV when squeezed and by +46 meV when stretched, so its dE/d ln V is 2.54 eV and its dE/dP is −64.6 meV per GPa."]}, "run_times": {"this_property": ["r²SCAN+rVV10 relaxation in a fixed cell, 9 runs (10 atoms, 160 k-points): from 8 s (3 steps) to 19 s (5 steps) on 16 vCPUs (AMD EPYC), summing to 1.8 min.", "r²SCAN+rVV10 single point with band energies, 3 runs (10 atoms, bands at 39 k-points): from 11 s (45 k-points) to 11 s (36 k-points) on 4 vCPUs (AMD EPYC), summing to 33 s.", "Together these used 30 vCPU-minutes."]}}